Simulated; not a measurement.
{"formula": "Nb2PdPt", "space_group": "Cmmm", "property": "orbital make-up of the electronic states", "method": {"name": "r²SCAN, with Löwdin's projections of the states", "program": "our DFT code", "known_error": "In our tests on 61 crystals, our DFT code and VASP agreed within 0.05 eV on a centre and 1 point on a share nine times in ten, but another choice of orbitals often changes a share by 10 to 60% of itself, and typically moves a centre by 0.1 eV, or by 0.3 for an early metal's d and 0.7 for a metal's p."}, "notes": ["Our DFT code projects the states on free atoms' orbitals, made orthogonal by Löwdin's method, and our own script averages over energy, so counts and shares are approximate.", "A shell's centre is the mean energy of the middle 80% of its filled states, over all its element's atoms, and its marks are the means around their 10% and 90% points. Its count includes its share of the bonds, so a formally empty shell has one too.", "Energies are from the Fermi level, and states are counted down to −12 eV, or −17 for Nb 4d. A shell may have gaps between its marks, so its centre is a mean and needn't be a level. Weight in a distant band can pull a mark far out, and the centre too.", "Densities of states are of both spins, and are converged to about 5%, except beside narrow peaks and in dips. Those at the Fermi level are averaged over about 0.1 eV, so beside a steep edge they take in its tail.", "The rest of the states lies in shells that aren't named, such as most elements' outer s, or in no orbital, as between the atoms. Most metals' empty p shells aren't projected on, so their neighbours' counts and shares take in part of that weight.", "These states are calculated without spin–orbit coupling, which would split Pt 5d."], "structure": {"cell": {"a": 5.612, "b": 8.203, "c": 2.802}, "sites": [["Nb", "4e", 0.25, 0.25, 0], ["Pd", "2c", 0.5, 0, 0.5], ["Pt", "2d", 0, 0, 0.5]], "relaxed_in": "r²SCAN", "starting_structure": "a calculated one from the Alexandria database"}, "values": {"filled_shells": {"Nb 4d": {"electrons_per_atom": 4.2, "centre_eV": -2.38, "lower_mark_eV": -5.4, "upper_mark_eV": -0.4}, "Pd 4d": {"electrons_per_atom": 9.1, "centre_eV": -3.76, "lower_mark_eV": -5.3, "upper_mark_eV": -1.9}, "Pt 5d": {"electrons_per_atom": 8.8, "centre_eV": -4.12, "lower_mark_eV": -5.6, "upper_mark_eV": -2.0}}, "states_at_the_fermi_level_per_eV_per_atom": 0.69, "mean_states_per_eV_per_atom_in_ranges_from_the_fermi_level": {"−1.5 to 0 eV": 0.87, "−0.3 to 0 eV": 0.76, "0 to 0.3 eV": 0.59, "0 to 1.5 eV": 0.77}, "shares_at_the_fermi_level_percent": {"Nb 4d": 65, "Pd 4d": 14, "Pt 5d": 12, "the rest": 9}, "states_at_the_fermi_level_per_eV_per_atom_of_its_element": {"Nb 4d": 0.9, "Pd 4d": 0.37, "Pt 5d": 0.32}}, "ground_state": {"method": "r²SCAN", "program": "our DFT code", "energy_above_hull_meV_per_atom": 31, "magnetic_order": "none"}, "notes_on_the_results": {"notes": ["Within 1.5 eV of the Fermi level the density of states, per eV and atom and averaged over about 0.1 eV, is highest (1.12) at −1.40 eV. Within 1.5 eV of the Fermi level it is lowest (0.50) at +0.35 eV."]}, "run_times": {"this_property": ["Our DFT code, r²SCAN single point with density of states (4 atoms, 832 k-points, 4,508-point k-mesh for the density of states): 38 s on 4 vCPUs (AMD EPYC)."]}}